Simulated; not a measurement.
{"formula": "Eu4As2O", "space_group": "I4/mmm", "property": "electric field gradients and quadrupole couplings", "method": {"name": "r²SCAN+rVV10", "program": "dft", "known_error": "In our tests on 74 crystals, none a known magnet or with a U, 83 quadrupole couplings lay typically 10% from the measured ones, but small ones can be far off, and in four salts with nearly degenerate d orbitals Fe's Mössbauer splittings were mostly 1.6 to 3 times too large."}, "notes": ["The gradients are for atoms at rest. Vzz is the tensor's principal value of largest size. A coupling is the size of eQVzz/h, for the isotope's tabulated quadrupole moment Q (Stone, IAEA, INDC(NDS)-0833, 2021). A site's number counts its element's sites in the structure's order.", "Spin–orbit coupling is left out, which can move the gradients at and beside Eu. In our tests it moved some heavy elements' by next to nothing, and Bi's in Bi₂Se₃ by over half.", "We haven't compared a gradient at Eu with measurement, so the known error doesn't cover it.", "The gradients are those of the magnetic state, whose order, uneven filling of the orbitals or slight distortion can give a site a gradient or an asymmetry that the structure's symmetry forbids. Where it makes a site's atoms differ, the largest is given. An NQR line leaves out the hyperfine field of that order, which would split it.", "The remaining notes are on the crystal's structure and ground state.", "r²SCAN can make the volume of a compound of divalent Eu 5% too small."], "caution": "Some of these results are doubtful; see the notes after them.", "structure": {"cell": {"a": 4.71, "c": 15.83}, "sites": [["Eu", "4c", 0, 0.5, 0], ["Eu", "4e", 0, 0, 0.1725], ["As", "4e", 0, 0, 0.3647], ["O", "2a", 0, 0, 0]], "relaxed_in": "r²SCAN+rVV10", "starting_structure": "a measured one from the Crystallography Open Database"}, "values": {"sites": {"Eu1": {"Vzz_1e21_V_per_m2": -27.9, "asymmetry": 0.06, "isotope": "151Eu", "quadrupole_coupling_size_MHz": 609, "highest_NQR_line_MHz": 183}, "Eu2": {"Vzz_1e21_V_per_m2": -8.08, "asymmetry": 0.0, "isotope": "151Eu", "quadrupole_coupling_size_MHz": 176, "highest_NQR_line_MHz": 52.9}, "As": {"Vzz_1e21_V_per_m2": -5.91, "asymmetry": 0.0, "Vzz_axis": "along c (towards a neighbouring Eu)", "isotope": "75As", "quadrupole_coupling_size_MHz": 44.5, "highest_NQR_line_MHz": 22.2}, "O": {"Vzz_1e21_V_per_m2": 4.36, "asymmetry": 0.0, "isotope": "17O", "quadrupole_coupling_size_MHz": 2.7, "highest_NQR_line_MHz": 0.81}}}, "ground_state": {"method": "r²SCAN+rVV10", "program": "dft", "energy_above_hull_meV_per_atom": 3, "magnetic_order": "ferromagnetic"}, "notes_on_the_results": {"notes": ["By Löwdin's projections, As's p orbital along the axis of Vzz holds 1.34 electrons, and the two across it 1.29 each on average. These counts move charge from anions to cations, so they compare only between sites with like neighbours, and to about 0.03 electron. In our tests an imbalance of under 0.2 electron followed the gradient poorly.", "At Eu1, Eu2 and O, a coarser mesh of k-points may change the gradient by up to a quarter, or by 0.04 × 10²¹ V/m² where it is small.", "The remaining notes are on the crystal's structure and ground state.", "Its volume ends 6% smaller than in the measured structure from which it began, which is beyond the usual error.", "r²SCAN puts europium's filled 4f states too high, which often closes a gap, and then makes its magnetic order unreliable. In that functional the crystal's electrons nearly fill whole bands, so the real one may well be a semiconductor.", "r²SCAN+rVV10 can choose the wrong magnetic order in a metal."]}, "run_times": {"this_property": ["r²SCAN+rVV10 single point with electric field gradients, 2 runs (7 atoms, spin-polarised): 46 s (1,125 k-points) and 2.5 min (2,352 k-points) on 16 vCPUs.", "r²SCAN+rVV10 single point (7 atoms, 512 k-points, spin-polarised): 76 s on 16 vCPUs (Intel Xeon).", "Together these used 72 vCPU-minutes."]}}